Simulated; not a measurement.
{"formula": "BaPt2Al", "space_group": "Pmmn", "property": "plasma frequency and Fermi velocity", "method": {"name": "r²SCAN", "program": "The DFT code and BoltzTraP2 26.3.1", "known_error": "In our tests on 28 metals, its plasma frequencies missed the measured ones by 13% in the median and were mostly too high, most of all in the magnets Fe and FeSn, at 1.7 and 2.6 times the measured."}, "notes": ["BoltzTraP2 interpolated the bands from 1232 irreducible k-points. The sums over the Fermi surface are at 300 K, without spin–orbit coupling. The plasma frequency is Drude's, unscreened. All electrons are taken to have one mean free path λ, which isn't calculated. Correlations that make electrons heavier are left out."], "values": {"plasma_frequency_eV": 4.34, "rms_fermi_velocity_1e5_m_per_s": 6.92, "resistivity_times_mean_free_path_1e-16_ohm_m2": 19.4, "lowest_plasma_frequency_eV": 1.61, "highest_plasma_frequency_eV": 5.29, "resistivity_times_mean_free_path_along_best_axis_1e-16_ohm_m2": 12.6, "resistivity_times_mean_free_path_along_worst_axis_1e-16_ohm_m2": 94.8}, "structure": {"origin_choice": 2, "cell": {"a": 4.323, "b": 6.991, "c": 6.291}, "sites": [["Ba", "2a", 0.25, 0.25, 0.1319], ["Pt", "4e", 0.25, 0.0555, 0.627], ["Al", "2b", 0.25, 0.75, 0.3977]], "relaxed_in": "r²SCAN", "starting_structure": "a calculated one from the Alexandria database"}, "ground_state": {"method": "r²SCAN", "program": "dft", "energy_above_hull_meV_per_atom": 17, "magnetic_order": "none"}, "notes_on_the_results": {"notes": ["The plasma frequency is 5.29 eV along b, 5.09 along a and 1.61 along c, with a root mean square of 4.34. On their own k-mesh, these sums have 0.36 states per eV and atom at the Fermi level.", "The resistivity times λ is 12.6 × 10⁻¹⁶ Ω m² along b, 15.5 along a and 94.8 along c, with a harmonic mean of 19.4."]}, "run_times": {"this_property": ["r²SCAN single point with band energies (8 atoms, 240 k-points, bands at 81 k-points): 22 s on 4 vCPUs (AMD EPYC).", "r²SCAN single point with band energies, 6 runs (8 atoms, 240 k-points): from 10 s (bands at 192 k-points) to 23 s (bands at 1,232 k-points) on 16 vCPUs (AMD EPYC), summing to 82 s.", "BoltzTraP2, band interpolation and Boltzmann transport, 4 runs (8 atoms, 4 bands): from 5 s (81 irreducible k-points) to 13 s (1,232 irreducible k-points) on 4 vCPUs (AMD EPYC), summing to 31 s.", "Together these used 25 vCPU-minutes."]}}